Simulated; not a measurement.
{"formula": "La2Ni3IrSi4", "space_group": "P-4m2", "property": "magnetic moments under pressure", "method": {"name": "r²SCAN, from cells of slightly less and more volume with the shape and atoms relaxed, at 0 K", "program": "dft", "known_error": "In our tests of r²SCAN on three strongly magnetic metals, the net moment's fall with pressure was within 12% of the measured one in two of them, but three times too small in YFe₂, and in 29 crystals whose d ln m/d ln V was 1 or more, another meta-GGA found no magnetic order in half, and typically differed by a factor of two in the rest."}, "notes": ["The values leave out spin–orbit coupling."], "caution": "The crystal's structure or ground state is in some doubt; see the notes after the results.", "values": {"log_moment_slope_with_log_volume": 3.62, "hydrostatic_bulk_modulus_GPa": 136}, "structure": {"cell": {"a": 4.071, "c": 9.904}, "sites": [["La", "2g", 0, 0.5, 0.2596], ["Ni", "1a", 0, 0, 0], ["Ni", "2g", 0, 0.5, 0.6196], ["Ir", "1b", 0.5, 0.5, 0], ["Si", "1c", 0.5, 0.5, 0.5], ["Si", "1d", 0, 0, 0.5], ["Si", "2g", 0, 0.5, 0.8707]], "relaxed_in": "r²SCAN", "starting_structure": "a calculated one from the Alexandria database"}, "ground_state": {"method": "r²SCAN", "program": "dft", "energy_above_hull_meV_per_atom": 0, "magnetic_order": "antiferromagnetic", "kind_of_order_is_decided_in_this_method": false}, "notes_on_the_results": {"notes": ["With 2% less and more volume (steps of 0.02 in ln V), and the shape and atoms relaxed, in the same magnetic order, the pressure changes by +2.86 and −2.60 GPa, which is a bulk modulus of 136 GPa. Each 1% of volume changes a by 0.32% and c by 0.35%.", "The integral of the spin density's size, which is 0.06 μB per atom, changes by −7.36% when squeezed and by +7.14% when stretched, so d ln m/d ln V is 3.62.", "The remaining notes are on the crystal's structure and ground state.", "The magnetic order is undecided, since the lowest states are too close to rank with confidence. DFT often gives a metal weak moments that the real one lacks, so this one's may not be real."]}, "run_times": {"this_property": ["r²SCAN relaxation in a fixed cell, 5 runs (20 atoms, 294 k-points, spin-polarised): from 61 s to 93 s (both of those: 4 steps) on 16 vCPUs (AMD EPYC), summing to 6.3 min."]}}